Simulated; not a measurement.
{"title": "an adsorbed ReCl₄ taking Cl from the terrace, and leaving as ReCl₅, on Re(0001) with 4 Cl on the cell's terrace", "sort": "a metal adatom's uptake of a ligand, and its desorption", "process": "chemical etching, by neutral molecules or atoms in a vacuum, with no ions, light or solvent", "equation": "*ReCl₄ + *Cl → ReCl₅(g)", "notation": "A star marks an atom or group that is bound to the metal, and (g) one molecule in the gas. The adatom is written with every ligand that touches it, whether or not that also touches the terrace.", "surface": "Re(0001), with one Re adatom as *ReCl₄, and 4 further Cl on the terrace in each cell (3.8 per nm²). A learned potential relaxed 240 arrangements, and DFT 3 of the lowest that have just those ligands on the adatom, a further Cl near it and a whole terrace. The lowest that kept those ligands and the terrace in DFT began the search for paths. But the energies count from a form that r²SCAN+rVV10 puts about 0.07 eV lower. It came from a later check, which compared the minima that DFT had already met with any new ones that a learned potential proposed and DFT relaxed, with the further Cl at any distance. Another may be lower still.", "series": [{"series": "A metal's adatom takes a ligand from the terrace and desorbs (the element that it takes: Cl; the atoms of that element that it already has: 4; its other ligands, which are O atoms: 0; the atoms of that element on the cell's terrace: 4)", "what_changes": "the metal and its face", "here": "Re on Re(0001)"}, {"series": "A metal's adatom takes a ligand from the terrace and desorbs (the metal and its face: Re on Re(0001); the atoms of that element that it already has: 4; its other ligands, which are O atoms: 0; the atoms of that element on the cell's terrace: 4)", "what_changes": "the element that it takes", "here": "Cl"}, {"series": "A metal's adatom takes a ligand from the terrace and desorbs (the metal and its face: Re on Re(0001); the element that it takes: Cl; its other ligands, which are O atoms: 0; the atoms of that element on the cell's terrace: 4)", "what_changes": "the atoms of that element that it already has", "here": 4}, {"series": "A metal's adatom takes a ligand from the terrace and desorbs (the metal and its face: Re on Re(0001); the element that it takes: Cl; the atoms of that element that it already has: 4; its other ligands, which are O atoms: 0)", "what_changes": "the atoms of that element on the cell's terrace", "here": 4}], "method": {"slab": "The slab was cut from the bulk crystal, with 4 atomic layers. The lowest 2 are held at the bulk's places. For this record DFT relaxed all but the 32 held atoms of the slab's 73 (Re₆₅Cl₈), in a periodic cell of 11.01 by 11.01 Å at 120° (1.05 nm²) that is 25 Å high.", "dft": "Plane-wave PAW DFT, with a cutoff of 510 eV (around which the plane waves fade out), a 3×3 mesh of k-points centred on Γ, Gaussian smearing of 0.2 eV and a dipole correction. Each gas is one molecule in a box, at the same cutoff. Structures were converged on r²SCAN+rVV10's own forces, to 0.03 eV/Å unless a doubt says otherwise, by our optimiser, in which a learned potential only chooses the next point. Each energy is then a single point with a search for lower electronic states, magnetic ones included. The values in rev-vdW-DF2 and RPBE are such single points on r²SCAN+rVV10's structures, and not those methods' own minima or saddles. RPBE has no dispersion term, so can put a state that dispersion binds, as it does a large adsorbed molecule, far too high.", "search": "Paths were searched with the potential PET-MAD (PET-MAD-S 1.6, learned from r²SCAN without spin), with D3(BJ) added. From 2 choices of reacting atoms it relaxed 320 poses with the bonds half made, tried to climb from 0 of them to saddles, and drove the bonds from 104 other starts, and found 0 paths. The choices were of these sorts: with Cl pulled along the terrace; with Cl pulled off the terrace. 2 of the lowest paths were then tried in DFT. The record gives the lowest, preferring those without side reactions. Each saddle has a negative curvature in DFT, and was followed down on both sides. A lower path, or another reaction altogether, may exist. Beside those counts, a second search from 40 new starts, with another learned potential, offered DFT two further paths. The path that is given came from it. The path leaves out a move of over 1 Å on the terrace. So a learned potential tried 238 hops, turns and uptakes, in search of a whole route, with any minima that the terrace's symmetry or an exchange of like atoms relates taken as one. DFT sized 1 route, by a few steps of relaxation at new minima, and across the proposed modes of new saddles.", "zero_point_terms": "They are harmonic, from the vibrations of 9 atoms at and around the reacting bonds, with all the others held.", "warnings": "The optimiser's points go through the program's interface for dynamics, which can warn of a trajectory's energy whenever the search jumps to an unrelated structure. A real change of electronic state at a given structure shows against its single point, and is then listed as a doubt."}, "known_errors": ["This sort of step hasn't been checked against measurements. In a related check of 14 measured bonds of H, O, Cl and I atoms to metals, r²SCAN+rVV10 overbound by a mean 12% (28% in the four with a halogen), where RPBE erred by 5%.", "In 25 such steps whose site and path were searched again, from other seeds and harder, the barrier moved by a mean 0.09 eV (16%). It fell by 0.1 to 0.2 eV in four, and rose by 0.1 to 0.5 eV in six. ", "Energies are electronic ones, extrapolated to no smearing, with no zero-point, thermal or entropy terms and no spin–orbit coupling. They hold for this slab and coverage, and the slab's size wasn't varied for this case.", "The adatom stands for one that a step edge, an ion or earlier etching has supplied, and the cost of making it isn't included. Real metals often etch through a thicker reacted layer, or as dimers and trimers, which weren't calculated."], "doubts": ["The leaving molecule has an open shell, for which semilocal DFT without spin–orbit coupling is less sure. That bears only on the energies to the gas."], "reacting_bonds": {"mechanism_searched": "The adatom binds one more Cl, which may also stay bound to the terrace. The path ends at the adsorbed ReCl₅, if that has a minimum, and the desorption is then given only as an energy.", "bonds_to_form": ["Re65–Cl70"], "bonds_free_to_break_or_stay": ["Re63–Cl70", "Re62–Cl70"]}, "outcome": "One saddle was found on the path. The step's largest rise is from the surface before the step to the products apart. The barrier counts from before a move of 3.4 Å to the path's start, whose own saddle wasn't located. At the path's end the new ligand is on 3 terrace atoms.", "values": [{"quantity": "barrier", "definition": "The energy of the saddle less that of the surface before the step. The path itself starts 0.11 eV above the latter, and no saddle between those two was converged.", "eV": {"r²SCAN+rVV10": 0.8, "rev-vdW-DF2": 0.64, "RPBE": 0.64}, "agreement": "The slab's 2 methods with dispersion span 0.16 eV, or 20% of r²SCAN+rVV10's value.", "zero_point_term_to_add_eV": {"r²SCAN+rVV10": -0.01}}, {"quantity": "reverse barrier", "definition": "The energy of the saddle less that of the path's end.", "eV": {"r²SCAN+rVV10": 0.22, "rev-vdW-DF2": 0.2, "RPBE": 0.19}, "agreement": "The slab's 2 methods with dispersion span 0.02 eV, or 9% of r²SCAN+rVV10's value.", "zero_point_term_to_add_eV": {"r²SCAN+rVV10": -0.01}}, {"quantity": "largest rise", "definition": "Each method's own largest rise from one state to a later one, between the reactants and the products, among the states that it calculated. In r²SCAN+rVV10 it's from the surface before the step to the products apart.", "eV": {"r²SCAN+rVV10": 6.09, "rev-vdW-DF2": 5.57, "RPBE": 3.19}, "agreement": "The slab's 2 methods with dispersion span 0.52 eV, or 9% of r²SCAN+rVV10's value.", "zero_point_term_to_add_eV": {"r²SCAN+rVV10": -0.02}}, {"quantity": "reaction energy", "definition": "The energy of the products apart less that of the surface before the step. It's negative where the step releases energy. The surface after is the lowest of 3 relaxed forms.", "eV": {"r²SCAN+rVV10": 6.09, "rev-vdW-DF2": 5.57, "RPBE": 3.19}, "agreement": "The slab's 2 methods with dispersion agree on the sign, and span 0.52 eV, or 9% of r²SCAN+rVV10's value. RPBE, without dispersion, has the same sign as r²SCAN+rVV10.", "zero_point_term_to_add_eV": {"r²SCAN+rVV10": -0.02}}, {"quantity": "reaction energy before anything leaves", "definition": "The energy of the path's end less that of the surface before the step. The path's end may not be the adsorbed product's lowest form.", "eV": {"r²SCAN+rVV10": 0.58, "rev-vdW-DF2": 0.45, "RPBE": 0.46}, "agreement": "The slab's 2 methods with dispersion agree on the sign, and span 0.13 eV, or 22% of r²SCAN+rVV10's value. RPBE, without dispersion, has the same sign as r²SCAN+rVV10.", "zero_point_term_to_add_eV": {"r²SCAN+rVV10": 0.0}}, {"quantity": "desorption energy of what leaves", "definition": "The energy of the products apart less that of the path's end. It includes the surface's relaxation afterwards, and no barrier to it was searched for. The path's end may not be the adsorbed product's lowest form.", "eV": {"r²SCAN+rVV10": 5.52, "rev-vdW-DF2": 5.12, "RPBE": 2.74}, "agreement": "The slab's 2 methods with dispersion agree on the sign, and span 0.40 eV, or 7% of r²SCAN+rVV10's value. RPBE, without dispersion, has the same sign as r²SCAN+rVV10.", "zero_point_term_to_add_eV": {"r²SCAN+rVV10": -0.02}}], "rate_constants": {"about": "log₁₀ of rates in s⁻¹ over one saddle at one site, by harmonic transition-state theory. Each takes its method's energies, and r²SCAN+rVV10's quantum vibrations of the atoms that the zero-point terms cover, with those under 50 cm⁻¹ raised to that. The spread is that of the methods with dispersion. It isn't the whole error, since tunnelling, other paths, anharmonic motion and the other atoms' entropy are left out. None is given where a barrier is too low for the theory, or from a molecule that the method binds by under 3kT. They haven't been checked against measurements, and aren't rates of growth or etching.", "tables": [{"of": "From the surface before the step over the saddle. The products lie above this saddle, so the whole step can be far slower.", "rates": [{"celsius": 25, "log10_per_second": {"r²SCAN+rVV10": -0.8, "rev-vdW-DF2": 1.8, "RPBE": 1.8}, "spread_in_decades": 2.6}, {"celsius": 250, "log10_per_second": {"r²SCAN+rVV10": 5.0, "rev-vdW-DF2": 6.5, "RPBE": 6.5}, "spread_in_decades": 1.5}, {"celsius": 600, "log10_per_second": {"r²SCAN+rVV10": 8.1, "rev-vdW-DF2": 9.0, "RPBE": 9.0}, "spread_in_decades": 0.9}]}, {"of": "Backwards from the path's end over the saddle.", "rates": [{"celsius": 25, "log10_per_second": {"r²SCAN+rVV10": 9.1, "rev-vdW-DF2": 9.4, "RPBE": 9.6}, "spread_in_decades": 0.3}, {"celsius": 250, "log10_per_second": {"r²SCAN+rVV10": 10.7, "rev-vdW-DF2": 10.9, "RPBE": 11.0}, "spread_in_decades": 0.2}, {"celsius": 600, "log10_per_second": {"r²SCAN+rVV10": 11.5, "rev-vdW-DF2": 11.6, "RPBE": 11.7}, "spread_in_decades": 0.1}]}]}, "notes": ["In the surface after the step the other adsorbed Cl atoms are in the lowest arrangement that was relaxed for this record, so the energies to the gas include their rearranging.", "A separate search found no form of the adsorbed product that lies more than 0.05 eV below the path's end in r²SCAN+rVV10."], "states": {"about": "All of these are r²SCAN+rVV10's, unless a key names another method. An atom's number is its place in the cell, and a bonded neighbour is any atom within about 1.3 times the sum of the covalent radii, which at a saddle can be a mere contact. Energies count from the surface before the step, with any arriving gas far away. An imaginary wavenumber is from DFT's curvature along a direction that the optimiser's model gave, so its size is a lower limit. Atoms' moments are Hirshfeld's. Where a molecule has no bound empty level, its LUMO is a state of its box. A d band's centre is taken from 10 eV below the Fermi level to 5 eV above. The dipole is the whole cell's, and is positive where its positive end is on top.", "in_order": [{"state": "the surface before the step", "is": "a minimum", "energy_eV": 0.0, "lengths_Å": {"Re65–Cl70": 5.23, "Re63–Cl70": 2.57, "Re62–Cl70": 2.52}, "bonded_neighbours_Å": {"Re62": "Cl70 2.52, Cl73 2.57, 9 Re at 2.67 to 2.85", "Re63": "Cl70 2.57, 9 Re at 2.57 to 2.79", "Re65": "Cl66 2.28, Cl67 2.36, Cl68 2.38, Cl69 2.39, Re54 2.44, Re59 2.88, Re55 3.10", "Cl70": "Re62 2.52, Re63 2.57, Re51 2.59"}, "bader_charges_e": {"Re62": 0.2, "Re63": 0.16, "Re65": 1.03, "Cl70": -0.53}, "moments_muB": {"cell": 0.98, "Re62": 0.0, "Re63": 0.0, "Re65": 0.75, "Cl70": 0.0}, "work_function_eV": 5.03, "d_band_centres_from_the_fermi_level_eV": {"Re62": -0.91, "Re63": -0.88, "Re65": -1.38}, "dipole_e_Å": 0.14}, {"state": "the path's start", "is": "a minimum", "energy_eV": 0.11, "lengths_Å": {"Re65–Cl70": 4.1, "Re63–Cl70": 3.72, "Re62–Cl70": 2.48}, "other_bonds_since_the_reactants": "Re50–Cl70, Re54–Cl69 and Re60–Cl68 formed, and Re54–Re65, Re55–Cl68 and Re58–Cl69 parted"}, {"state": "the saddle", "is": "a saddle", "energy_eV": 0.8, "lengths_Å": {"Re65–Cl70": 3.21, "Re63–Cl70": 4.32, "Re62–Cl70": 3.28}, "angles_deg": {"Re63–Cl70–Re65": 138, "Re62–Cl70–Re65": 140}, "imaginary_wavenumber_per_cm": 116, "bonded_neighbours_Å": {"Re62": "Cl73 2.52, 9 Re at 2.65 to 2.81", "Re63": "9 Re at 2.56 to 2.80", "Re65": "Cl66 2.33, Cl69 2.36, Cl67 2.37, Cl68 2.45, Re55 2.51, Re59 2.70, Re54 2.93", "Cl70": "Re50 2.51, Re51 2.52"}, "bader_charges_e": {"Re62": 0.1, "Re63": 0.04, "Re65": 1.04, "Cl70": -0.52}, "moments_muB": {"cell": 0.54, "Re62": -0.01, "Re63": 0.0, "Re65": 0.43, "Cl70": 0.0}, "work_function_eV": 5.44, "dipole_e_Å": -0.1, "other_bonds_since_the_reactants": "Re50–Cl70, Re54–Cl69 and Re60–Cl68 formed, and Re54–Re65, Re55–Cl68 and Re58–Cl69 parted"}, {"state": "the path's end", "is": "a minimum", "energy_eV": 0.58, "lengths_Å": {"Re65–Cl70": 2.54, "Re63–Cl70": 4.86, "Re62–Cl70": 3.87}, "bonded_neighbours_Å": {"Re62": "Cl73 2.51, 9 Re at 2.65 to 2.82", "Re63": "9 Re at 2.56 to 2.80", "Re65": "Cl66 2.36, Cl69 2.36, Cl67 2.38, Cl68 2.46, Cl70 2.54, Re55 2.56, Re59 2.64, Re54 2.90", "Cl70": "Re65 2.54, Re55 2.59, Re50 2.64, Re51 2.79"}, "bader_charges_e": {"Re62": 0.09, "Re63": 0.04, "Re65": 1.1, "Cl70": -0.51}, "moments_muB": {"cell": 0.44, "Re62": 0.0, "Re63": 0.0, "Re65": 0.35, "Cl70": 0.01}, "work_function_eV": 5.61, "dipole_e_Å": -0.19, "other_bonds_since_the_reactants": "Re50–Cl70, Re54–Cl69, Re55–Cl70 and Re60–Cl68 formed, and Re55–Cl68 and Re58–Cl69 parted"}, {"state": "the surface after the step", "is": "a minimum", "bonded_neighbours_Å": {"Re62": "9 Re at 2.60 to 2.78", "Re63": "9 Re at 2.61 to 2.77"}, "bader_charges_e": {"Re62": -0.01, "Re63": -0.05}, "work_function_eV": 4.76, "dipole_e_Å": 0.32}, {"state": "the leaving gas", "is": "a molecule of ReCl₅", "lengths_Å": {"Re65–Cl70": 2.31}, "bonded_neighbours_Å": {"Re65": "Cl68 2.20, Cl66 2.20, Cl69 2.20, Cl70 2.31, Cl67 2.31", "Cl70": "Re65 2.31"}, "bader_charges_e": {"Re65": 1.95, "Cl70": -0.46}, "moments_muB": {"molecule": 2.0, "Re65": 1.39, "Cl67": 0.21, "Cl70": 0.21}, "homo_lumo_gap_eV": {"r²SCAN+rVV10": 1.39}}]}, "structures": {"about": "Positions in Å of the reacting groups and the atoms that hold them, with the vacuum along +z. The minima and saddles are r²SCAN+rVV10's. The slab is periodic in its plane, so two bonded atoms may be printed a cell apart.", "the path's start": "Re50 0.03 3.16 12.61; Re51 -1.36 5.58 12.57; Re54 2.74 3.15 12.73; Re55 1.34 5.57 12.68; Re59 4.24 5.54 12.65; Re60 2.78 7.95 12.66; Re62 -2.81 3.22 12.78; Re63 6.89 5.56 12.55; Re65 2.58 5.40 14.78; Cl66 0.87 5.66 16.27; Cl67 5.01 5.16 14.97; Cl68 2.93 7.74 15.16; Cl69 2.56 3.08 15.22; Cl70 -1.31 4.13 14.53", "the saddle": "Re50 0.01 3.18 12.62; Re51 -1.35 5.54 12.62; Re54 2.76 3.14 12.75; Re55 1.35 5.57 12.64; Re59 4.24 5.53 12.70; Re60 2.76 7.94 12.65; Re62 -2.78 3.22 12.66; Re63 6.91 5.54 12.54; Re65 2.57 5.23 14.80; Cl66 1.81 5.37 17.00; Cl67 4.92 5.30 15.08; Cl68 2.65 7.66 15.08; Cl69 2.68 2.90 15.18; Cl70 -0.54 4.42 14.72", "the path's end": "Re50 0.00 3.18 12.60; Re51 -1.36 5.54 12.58; Re54 2.78 3.11 12.75; Re55 1.33 5.54 12.64; Re59 4.22 5.53 12.75; Re60 2.74 7.92 12.64; Re62 -2.77 3.23 12.65; Re63 6.91 5.54 12.55; Re65 2.63 5.14 14.82; Cl66 2.35 5.28 17.16; Cl67 4.99 5.31 15.10; Cl68 2.54 7.59 15.07; Cl69 2.81 2.81 15.16; Cl70 0.13 4.69 14.77"}, "run_times": ["search for an adatom's site with the learned potential PET-MAD and D3(BJ), 2 runs (73 atoms): 682 to 817 s each on 16 vCPUs (AMD EPYC).", "r²SCAN+rVV10 relaxation, with the learned potential PET-MAD choosing the steps, 6 runs (67 to 73 atoms): 147 to 548 s each on 16 vCPUs (AMD EPYC, Intel Xeon).", "r²SCAN+rVV10 single point, with a search for lower electronic states, 6 runs (67 to 73 atoms): 670 to 1,661 s each on 16 vCPUs (AMD EPYC, AMD EPYC 9755, Intel Xeon).", "r²SCAN+rVV10 relaxations of a molecule in the DFT code, from several shapes and spins (6 atoms): 1,127 s on 8 vCPUs (Intel Xeon).", "starts for a second search with the learned potential PET-MAD and D3(BJ), 2 runs (73 atoms): 545 to 548 s each on 8 vCPUs (AMD EPYC).", "searches for saddles and their ends with a learned potential, and not DFT, 7 runs (73 atoms): 70 to 169 s each on one shared H100.", "single points on a second search's paths with the learned potential PET-MAD and D3(BJ), 2 runs (73 atoms): 36 to 61 s each on 4 vCPUs (Intel Xeon).", "search for the step's paths with the learned potential PET-MAD and D3(BJ), 2 runs (73 atoms): 6,378 to 11,694 s each on 16 vCPUs (AMD EPYC, Intel Xeon).", "r²SCAN+rVV10 relaxation, with the learned potential PET-MAD choosing the steps, 6 runs (73 atoms): 318 to 726 s each on 32 vCPUs (AMD EPYC, AMD EPYC 9755, Intel Xeon).", "r²SCAN+rVV10 single point, with a search for lower electronic states, 8 runs (73 atoms): 384 to 1,038 s each on 32 vCPUs (AMD EPYC 9755, Intel Xeon).", "r²SCAN+rVV10 search for saddles and their ends in the DFT code, with the learned potential PET-MAD choosing the steps (73 atoms): 2,613 s on 32 vCPUs (Intel Xeon).", "relaxations with the learned potential PET-MAD and D3(BJ) (67 atoms): 342 s on 8 vCPUs (AMD EPYC).", "r²SCAN+rVV10 relaxation of a molecule in the DFT code, with the learned potential PET-MAD choosing the steps, 2 runs (6 atoms): 83 to 141 s each on 8 vCPUs (Intel Xeon).", "r²SCAN+rVV10 single point of a molecule in the DFT code, with a search for lower electronic states, 2 runs (6 atoms): 61 to 93 s each on 8 vCPUs (Intel Xeon).", "rev-vdW-DF2 single point of a molecule in the DFT code, with a search for lower electronic states (6 atoms): 37 s on 8 vCPUs (Intel Xeon).", "RPBE single point of a molecule in the DFT code, with a search for lower electronic states (6 atoms): 29 s on 8 vCPUs (Intel Xeon).", "rev-vdW-DF2 single point, with a search for lower electronic states, 2 runs (73 atoms): 257 to 362 s each on 32 vCPUs (AMD EPYC 9755).", "RPBE single point, with a search for lower electronic states, 2 runs (73 atoms): 236 to 310 s each on 32 vCPUs (AMD EPYC 9755).", "rev-vdW-DF2 single points on 3 structures in the DFT code, with a search for lower electronic states (73 atoms): 976 s on 32 vCPUs (AMD EPYC 9755).", "RPBE single points on 3 structures in the DFT code, with a search for lower electronic states (73 atoms): 645 s on 32 vCPUs (Intel Xeon).", "r²SCAN+rVV10 force constants by finite differences in the DFT code (67 atoms): 1,286 s on 16 vCPUs (Intel Xeon Platinum 8375C).", "r²SCAN+rVV10 force constants by finite differences in the DFT code, 3 runs (73 atoms): 3,460 to 4,226 s each on 32 vCPUs (AMD EPYC 9755, Intel Xeon).", "r²SCAN+rVV10 force constants by finite differences in the DFT code (6 atoms): 306 s on 8 vCPUs (Intel Xeon).", "relaxations with a learned potential, and not DFT (73 atoms): 1 s on one shared H100.", "r²SCAN+rVV10 rough relaxation of a proposed saddle across its mode in the DFT code, with the learned potential PET-MAD choosing the steps, 3 runs (73 atoms): 318 to 499 s each on 32 vCPUs (AMD EPYC, Intel Xeon).", "r²SCAN+rVV10 rough relaxation of a proposed minimum in the DFT code, with the learned potential PET-MAD choosing the steps, 2 runs (73 atoms): 363 to 1,127 s each on 32 vCPUs (AMD EPYC, Intel Xeon)."]}